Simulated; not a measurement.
{"formula": "LuNi2B2C", "space_group": "I4/mmm", "property": "formation and cohesive energy", "units": {"formation energy": "eV per atom", "cohesive energy": "eV per atom"}, "notes": ["These energies are for 0 K, without zero-point motion, and without spin–orbit coupling unless their method names it.", "The starting structure is a calculated one from the Materials Project, with 6 atoms in the primitive cell.", "Each ground state has the lowest of a few collinear magnetic orders, which needn't be the real crystal's.", "A method without structure_from relaxed the crystal itself. Its time sums all of its runs on this crystal, with any search of magnetic orders. A method with structure_from starts from that ground state, whose runs its time leaves out, and so does one with relaxed_again_from, which then relaxes the crystal by its own method. Runs on elements and free atoms, which many crystals share, are mostly left out too. Machines differ, so like runs' times can differ severalfold. K-points are counted before symmetry."], "notes_on_several_methods": [{"methods": ["B3LYP", "HSE06", "HSE06+D3", "HSEsol", "PBE0", "r²SCAN0", "r²SCANh"], "note": "Elemental Ni's magnetic order and energy are in doubt, since its d orbitals have several states. In our tests in HSE06, a ferromagnet of lower symmetry lay 0.05 eV per atom below the cubic one that was compared."}], "calculated": {"the local density approximation": [{"method": "LDA", "program": "our DFT code", "notes": ["Its PAW files were made for PBE, and in tests two programs' LDA formation energies typically differed by 0.01 eV per atom, and by 0.02 in oxides."], "values": {"formation energy": -0.564}, "magnetic_order": "none", "vCPU_hours": 0.086, "longest_run": "Our DFT code, LDA relaxation (6 atoms, 800 k-points, 6 steps): 25 s on 4 vCPUs (AMD EPYC)"}], "GGAs": [{"method": "BLYP", "program": "our DFT code", "values": {"formation energy": -0.485}, "magnetic_order": "none", "vCPU_hours": 0.24, "longest_run": "Our DFT code, BLYP relaxation (6 atoms, 800 k-points, 7 steps): 49 s on 4 vCPUs (Intel Xeon)"}, {"method": "PBE", "program": "our DFT code", "values": {"formation energy": -0.494}, "magnetic_order": "none", "vCPU_hours": 0.2, "longest_run": "Our DFT code, PBE relaxation (6 atoms, 800 k-points, 5 steps): 26 s on 4 vCPUs (AMD EPYC)"}, {"method": "PBEsol", "program": "our DFT code", "values": {"formation energy": -0.538}, "magnetic_order": "none", "vCPU_hours": 0.2, "longest_run": "Our DFT code, PBEsol relaxation (6 atoms, 800 k-points, 6 steps): 26 s on 4 vCPUs (AMD EPYC)"}, {"method": "revPBE", "program": "our DFT code", "values": {"formation energy": -0.474}, "magnetic_order": "none", "vCPU_hours": 0.23, "longest_run": "Our DFT code, revPBE relaxation (6 atoms, 800 k-points, 6 steps): 44 s on 4 vCPUs (Intel Xeon)"}, {"method": "RPBE", "program": "our DFT code", "values": {"formation energy": -0.467}, "magnetic_order": "none", "vCPU_hours": 0.22, "longest_run": "Our DFT code, RPBE relaxation (6 atoms, 800 k-points, 6 steps): 28 s on 4 vCPUs (AMD EPYC)"}], "GGAs with dispersion forces": [{"method": "BEEF-vdW", "program": "VASP 6.6.1", "values": {"formation energy": -0.46}, "magnetic_order": "none"}, {"method": "optB86b-vdW", "program": "VASP 6.6.1", "values": {"formation energy": -0.534}, "magnetic_order": "none"}, {"method": "optB88-vdW", "program": "VASP 6.6.1", "values": {"formation energy": -0.533}, "magnetic_order": "none"}, {"method": "PBE+D3", "program": "our DFT code", "values": {"formation energy": -0.518}, "magnetic_order": "none", "vCPU_hours": 0.21, "longest_run": "Our DFT code, PBE+D3 relaxation (6 atoms, 800 k-points, 6 steps): 29 s on 4 vCPUs (AMD EPYC)"}, {"method": "rev-vdW-DF2", "program": "VASP 6.6.1", "values": {"formation energy": -0.527}, "magnetic_order": "none"}, {"method": "revPBE+D3", "program": "our DFT code", "values": {"formation energy": -0.517}, "magnetic_order": "none", "vCPU_hours": 0.23, "longest_run": "Our DFT code, revPBE+D3 relaxation (6 atoms, 800 k-points, 6 steps): 42 s on 4 vCPUs (Intel Xeon)"}, {"method": "rVV10", "program": "VASP 6.6.1", "values": {"formation energy": -0.459}, "magnetic_order": "none"}, {"method": "vdW-DF-cx", "program": "VASP 6.6.1", "values": {"formation energy": -0.546}, "magnetic_order": "none"}, {"method": "vdW-DF2", "program": "VASP 6.6.1", "values": {"formation energy": -0.434}, "magnetic_order": "none"}, {"method": "vdW-DF3-opt2", "program": "VASP 6.6.1", "values": {"formation energy": -0.529}, "magnetic_order": "none"}], "meta-GGAs": [{"method": "LAK", "program": "VASP 6.6.1", "values": {"formation energy": -0.424}, "magnetic_order": "none", "notes_on_the_results": {"notes": ["Its formation energy is from hcp Lu (space group P6_3/mmc, ferromagnetic in LAK, unlike the real metal), ferromagnetic fcc Ni (space group Fm-3m), α-rhombohedral B (space group R-3m) and graphite (space group P6_3/mmc)."]}}, {"method": "MS2", "program": "VASP 6.6.1", "values": {"formation energy": -0.427}, "magnetic_order": "none"}, {"method": "r²SCAN", "program": "our DFT code", "values": {"formation energy": -0.552, "cohesive energy": 6.16}, "magnetic_order": "none", "vCPU_hours": 0.46, "longest_run": "Our DFT code, r²SCAN single point (6 atoms, 512 k-points, spin-polarised, light settings): 58 s on 4 vCPUs (Intel Xeon)", "notes_on_the_results": {"notes": ["Its formation energy is from hcp Lu (space group P6_3/mmc, ferromagnetic in r²SCAN, unlike the real metal; the moments lower it by about 25 meV per atom), ferromagnetic fcc Ni (space group Fm-3m), α-rhombohedral B (space group R-3m) and graphite (space group P6_3/mmc)."]}}, {"method": "r²SCAN", "program": "VASP 6.6.1", "values": {"formation energy": -0.548, "cohesive energy": 6.13}, "magnetic_order": "none", "notes_on_the_results": {"notes": ["Its formation energy is from hcp Lu (space group P6_3/mmc, ferromagnetic in r²SCAN, unlike the real metal; the moments lower it by about 25 meV per atom), ferromagnetic fcc Ni (space group Fm-3m), α-rhombohedral B (space group R-3m) and graphite (space group P6_3/mmc)."]}}, {"method": "r²SCAN+D3", "program": "our DFT code", "values": {"formation energy": -0.563}, "magnetic_order": "none", "vCPU_hours": 0.46, "longest_run": "Our DFT code, r²SCAN+D3 relaxation (6 atoms, 800 k-points, 6 steps): 62 s on 4 vCPUs (Intel Xeon)", "notes_on_the_results": {"notes": ["Its formation energy is from hcp Lu (space group P6_3/mmc, ferromagnetic in r²SCAN+D3, unlike the real metal; the moments lower it by about 25 meV per atom), ferromagnetic fcc Ni (space group Fm-3m), α-rhombohedral B (space group R-3m) and graphite (space group P6_3/mmc)."]}}, {"method": "r²SCAN+D4", "program": "our DFT code", "values": {"formation energy": -0.569}, "magnetic_order": "none", "vCPU_hours": 0.51, "longest_run": "Our DFT code, r²SCAN+D4 single point (12 atoms, 256 k-points, spin-polarised, light settings): 54 s on 4 vCPUs (Intel Xeon)", "notes_on_the_results": {"notes": ["Its formation energy is from hcp Lu (space group P6_3/mmc, ferromagnetic in r²SCAN+D4, unlike the real metal; the moments lower it by about 25 meV per atom), ferromagnetic fcc Ni (space group Fm-3m), α-rhombohedral B (space group R-3m) and graphite (space group P6_3/mmc)."]}}, {"method": "r²SCAN+rVV10", "program": "our DFT code", "values": {"formation energy": -0.565, "cohesive energy": 6.35}, "magnetic_order": "none", "vCPU_hours": 0.67, "longest_run": "Our DFT code, r²SCAN+rVV10 single point (12 atoms, 256 k-points, spin-polarised, light settings): 68 s on 4 vCPUs (Intel Xeon)", "notes_on_the_results": {"notes": ["Its formation energy is from hcp Lu (space group P6_3/mmc, ferromagnetic in r²SCAN+rVV10, unlike the real metal; the moments lower it by about 25 meV per atom), ferromagnetic fcc Ni (space group Fm-3m), α-rhombohedral B (space group R-3m) and graphite (space group P6_3/mmc)."]}}], "hybrid functionals": [{"method": "B3LYP", "program": "our DFT code", "values": {"formation energy": -0.484}, "magnetic_order": "none", "vCPU_hours": 1.7, "longest_run": "Our DFT code, B3LYP relaxation (6 atoms, 243 k-points, 5 steps): 1.9 min on 16 vCPUs (AMD EPYC)", "notes_on_the_results": {"notes": ["Its formation energy is from hcp Lu (space group P6_3/mmc, ferromagnetic in the lowest state that our search found in B3LYP, unlike the real metal), ferromagnetic fcc Ni (space group Fm-3m), α-rhombohedral B (space group R-3m) and graphite (space group P6_3/mmc)."]}}, {"method": "HSE06", "program": "our DFT code", "values": {"formation energy": -0.471}, "magnetic_order": "ferromagnetic", "vCPU_hours": 3.0, "longest_run": "Our DFT code, HSE06 relaxation (6 atoms, 243 k-points, spin-polarised, 5 steps): 4.3 min on 16 vCPUs (Intel Xeon)", "notes_on_the_results": {"notes": ["Its formation energy is from hcp Lu (space group P6_3/mmc, ferromagnetic in the lowest state that our search found in HSE06, unlike the real metal; the moments lower it by about 45 meV per atom), fcc Ni (space group Fm-3m, antiferromagnetic in the lowest state that our search found in HSE06, unlike the real metal), α-rhombohedral B (space group R-3m) and graphite (space group P6_3/mmc)."]}}, {"method": "HSE06+D3", "program": "our DFT code", "values": {"formation energy": -0.519}, "magnetic_order": "ferromagnetic", "vCPU_hours": 4.0, "longest_run": "Our DFT code, HSE06+D3 relaxation (6 atoms, 243 k-points, spin-polarised, 6 steps): 6.0 min on 16 vCPUs (Intel Xeon)", "notes_on_the_results": {"notes": ["Its formation energy is from hcp Lu (space group P6_3/mmc, ferromagnetic in the lowest state that our search found in HSE06+D3, unlike the real metal; the moments lower it by about 45 meV per atom), ferromagnetic fcc Ni (space group Fm-3m), α-rhombohedral B (space group R-3m) and graphite (space group P6_3/mmc)."]}}, {"method": "HSEsol", "program": "our DFT code", "values": {"formation energy": -0.519}, "magnetic_order": "ferromagnetic", "vCPU_hours": 3.2, "longest_run": "Our DFT code, HSEsol relaxation (6 atoms, 243 k-points, 6 steps): 3.4 min on 16 vCPUs (AMD EPYC)", "notes_on_the_results": {"notes": ["Its formation energy is from hcp Lu (space group P6_3/mmc, ferromagnetic in the lowest state that our search found in HSEsol, unlike the real metal), ferromagnetic fcc Ni (space group Fm-3m), α-rhombohedral B (space group R-3m) and graphite (space group P6_3/mmc)."]}}, {"method": "PBE0", "program": "our DFT code", "values": {"formation energy": -0.461}, "magnetic_order": "none", "vCPU_hours": 2.3, "longest_run": "Our DFT code, PBE0 relaxation (6 atoms, 243 k-points, 8 steps): 4.0 min on 16 vCPUs (AMD EPYC)", "notes_on_the_results": {"notes": ["Its formation energy is from hcp Lu (space group P6_3/mmc, ferromagnetic in the lowest state that our search found in PBE0, unlike the real metal), fcc Ni (space group Fm-3m, antiferromagnetic in the lowest state that our search found in PBE0, unlike the real metal), α-rhombohedral B (space group R-3m) and graphite (space group P6_3/mmc)."]}}, {"method": "r²SCAN0", "program": "our DFT code", "values": {"formation energy": -0.45}, "magnetic_order": "ferromagnetic", "vCPU_hours": 5.0, "longest_run": "Our DFT code, r²SCAN0 relaxation (6 atoms, 243 k-points, spin-polarised, 6 steps): 8.8 min on 16 vCPUs (Intel Xeon)", "notes_on_the_results": {"notes": ["Its formation energy is from hcp Lu (space group P6_3/mmc, ferromagnetic in the lowest state that our search found in r²SCAN0, unlike the real metal), fcc Ni (space group Fm-3m, antiferromagnetic in the lowest state that our search found in r²SCAN0, unlike the real metal), α-rhombohedral B (space group R-3m) and graphite (space group P6_3/mmc)."]}}, {"method": "r²SCANh", "program": "our DFT code", "values": {"formation energy": -0.536}, "magnetic_order": "ferromagnetic", "vCPU_hours": 3.1, "longest_run": "Our DFT code, r²SCANh relaxation (6 atoms, 243 k-points, spin-polarised, 5 steps): 3.9 min on 16 vCPUs (AMD EPYC)", "notes_on_the_results": {"notes": ["Its formation energy is from hcp Lu (space group P6_3/mmc, ferromagnetic in the lowest state that our search found in r²SCANh, unlike the real metal), ferromagnetic fcc Ni (space group Fm-3m), α-rhombohedral B (space group R-3m) and graphite (space group P6_3/mmc)."]}}]}, "without_a_value": [{"methods": ["AM05 in VASP"], "why": "It ran, and gave no value of this that we count. Its report says: Elemental C couldn't be calculated in AM05, so there is no formation energy."}, {"methods": ["PBE+U in our DFT code"], "why": "Our set-up doesn't run it: PBE+U's Hubbard U and elements' energies were fitted to oxides, and don't hold in an alloy."}, {"methods": ["SCAN in VASP"], "why": "Our set-up doesn't run it."}, {"methods": ["revTPSS in VASP"], "why": "Our set-up doesn't run it."}, {"methods": ["OFR2 in VASP"], "why": "Our set-up doesn't run it."}]}